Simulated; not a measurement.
{"formula": "NdGaO3", "space_group": "Pnma", "property": "lattice thermal conductivity", "of": {"temperature_K": 300}, "method": {"name": "the phonons' Boltzmann equation with three-phonon, four-phonon and isotope scattering, and wave-like tunnelling between branches, on forces from r²SCAN", "program": "Our DFT code, phono3py 4.13 and FourPhonon 1.3, with our own scripts for the force constants", "known_error": "In our test of r²SCAN near 300 K on 44 crystals that are bonded in three dimensions, it lay typically 13% above single crystals' measured values and 50% above polycrystals', and one in ten was off by a factor of 2."}, "notes": ["The conductivity is a mean over directions, for the perfect lattice as it is at 0 K, whether or not that survives to this temperature.", "The force constants were fitted to the forces in 70 randomly displaced supercells, with Born charges found by perturbation theory in our DFT code with r²SCAN.", "The strongest bonds set the cubic forces' share, which says little of a loosely held atom.", "The carriers' medians are weighted by the heat that each mode carries, and that of the free path needn't be the product of the other two. These medians follow whichever modes still carry the heat, so more scattering can raise them.", "Branches are counted from the lowest at each wavevector.", "The phonons' mesh has 315 wavevectors, and a listed mode's share of the heat is that of all its equivalent wavevectors together. The modes nearest Γ also stand for the longer waves that the mesh misses, so their shares, and those of the lowest frequencies, depend on the mesh.", "Tunnelling between branches is in the conductivity, and is left out of the shares of the heat and of the medians.", "The 4f levels of Nd, which scatter phonons and hold heat in a real crystal, are left out.", "Wavevectors q are in the reciprocal axes of the conventional cell.", "Our tests of these vibrations against measurement had no crystal with a partly filled 4f shell in the core.", "The remaining notes are on the crystal's structure and ground state.", "Nd is calculated as trivalent, with its 4f electrons held in the core, so their moment and levels are left out. Its PAW file is pslibrary's, regenerated with an added f projector that was set by agreement with VASP.", "The gap in r²SCAN is usually too narrow, but the 4f levels that are left out, above all Pr's and Tb's, can really lie inside a wide gap, and make the real one narrower still."], "caution": "The crystal's structure or ground state is in some doubt; see the notes after the results.", "structure": {"cell": {"a": 5.516, "b": 7.721, "c": 5.433}, "sites": [["Nd", "4c", 0.0445, 0.25, 0.4893], ["Ga", "4a", 0, 0, 0], ["O", "4c", 0.4823, 0.25, 0.5802], ["O", "8d", 0.2117, 0.543, 0.7126]], "relaxed_in": "r²SCAN", "starting_structure": "a measured one from the Crystallography Open Database"}, "values": {"conductivity_W_per_m_K": 6.4, "conductivity_by_axis_W_per_m_K": {"a": 5.4, "b": 6.7, "c": 7.1}, "isotopically_pure_conductivity_W_per_m_K": 6.5, "conductivity_in_100_nm_grains_W_per_m_K": 4.1, "conductivity_by_axis_within_one_100_nm_grain_W_per_m_K": {"a": 3.7, "b": 4.4, "c": 4.3}, "frequency_below_which_heat_is_carried_in_100_nm_grains_cm-1": {"50%": 75, "90%": 325}, "percent_of_heat_by_the_lowest_three_branches_in_100_nm_grains": 61, "lattice_thermal_diffusivity_mm2_per_s": 2.2, "isochoric_heat_capacity_MJ_per_m3_K": 2.85, "heat_carriers": {"median_free_path_nm": 48, "median_speed_km_per_s": 3.0, "median_lifetime_ps": 15, "percent_of_heat_capacity_that_carries_half_the_heat": 0.5}, "frequency_below_which_heat_is_carried_cm-1": {"50%": 64, "90%": 232}, "percent_of_heat_by_frequency_cm-1": {"0 to 50": 38, "50 to 100": 39, "100 to 150": 6, "150 to 200": 4, "200 to 250": 4, "250 to 300": 2, "300 to 350": 1, "350 to 400": 1, "over 400": 4}, "percent_of_heat_by_branch": {"1": 20, "2": 29, "3": 26, "4": 1, "5": 2, "6": 1, "7 to 60": 21}, "modes_that_carry_the_most_heat": [{"branch": 3, "at": "q = (0, 0, 1/9)", "equivalent_wavevectors": 2, "frequency_cm-1": 44, "speed_km_per_s": 6.3, "lifetime_ps": 66, "percent_of_heat": 7.2}, {"branch": 3, "at": "q = (0, 1/5, 1/9)", "equivalent_wavevectors": 4, "frequency_cm-1": 71, "speed_km_per_s": 5.9, "lifetime_ps": 19, "percent_of_heat": 4.1}, {"branch": 2, "at": "q = (1/7, 0, 0)", "equivalent_wavevectors": 2, "frequency_cm-1": 34, "speed_km_per_s": 3.8, "lifetime_ps": 62, "percent_of_heat": 3.5}, {"branch": 3, "at": "q = (0, 1/5, 0)", "equivalent_wavevectors": 2, "frequency_cm-1": 53, "speed_km_per_s": 5.9, "lifetime_ps": 23, "percent_of_heat": 3.1}, {"branch": 2, "at": "q = (0, 0, 1/9)", "equivalent_wavevectors": 2, "frequency_cm-1": 26, "speed_km_per_s": 3.7, "lifetime_ps": 76, "percent_of_heat": 2.9}, {"branch": 2, "at": "q = (1/7, 0, 1/9)", "equivalent_wavevectors": 4, "frequency_cm-1": 42, "speed_km_per_s": 3.6, "lifetime_ps": 36, "percent_of_heat": 2.8}, {"branch": 3, "at": "q = (1/7, 0, 1/9)", "equivalent_wavevectors": 4, "frequency_cm-1": 64, "speed_km_per_s": 5.4, "lifetime_ps": 15, "percent_of_heat": 2.7}, {"branch": 2, "at": "q = (0, 1/5, 0)", "equivalent_wavevectors": 2, "frequency_cm-1": 33, "speed_km_per_s": 3.7, "lifetime_ps": 51, "percent_of_heat": 2.7}], "heat_capacity_weighted_anharmonic_linewidth_percent_of_frequency": 2.5, "cubic_forces_at_classical_thermal_displacements_percent_of_harmonic": 14, "four_phonon_percent_of_heat_carrying_phonons_scattering": 4, "tunnelling_percent_of_conductivity": 8}, "measured": ["Measured: thermal conductivity 5.9 W/(m K) (295 K, dc heated bar).", "Measured: thermal conductivity 6.8 W/(m K) (295 K, dc heated bar)."], "ground_state": {"method": "r²SCAN", "program": "our DFT code", "energy_above_hull_meV_per_atom": 0, "magnetic_order_without_4f_moments": "none"}, "notes_on_the_results": {"notes": ["The conductivity would be 4% higher without four-phonon scattering, and unchanged in the relaxation-time approximation.", "Our own correction for the longest sound waves, which phono3py's mesh samples poorly, gives 16% of the conductivity.", "The grains' walls are taken to scatter every phonon. The conductivity in grains includes 0.54 W/(m K) of tunnelling, which was calculated again with the walls' scattering added to the modes' widths. The values by axis within one grain include tunnelling.", "Tunnelling isn't calculated again for the mean values without four-phonon scattering and with one isotope of each element, but is held at 0.53 W/(m K).", "By the fitted force constants, the lowest optical mode at Γ is 94 cm⁻¹, moving the atoms mostly along b, with 89% of its kinetic energy on Nd; and the lowest mode of the waves that double the cell, at q = (1/2, 0, 1/2), is 70 cm⁻¹, with 83% of its kinetic energy on Nd. A mode can be low because its atoms are heavy, so these shares needn't show which atom is held most loosely.", "A separate calculation of its harmonic spectrum, by frozen waves, found no imaginary mode at its own wavevectors.", "The remaining notes are on the crystal's structure and ground state.", "Learned potentials relaxed some other structures of this formula and put them higher, and DFT didn't calculate them, so one may still be lower."]}, "run_times": {"this_property": ["Drawing of randomly displaced supercells: 2 s on 4 vCPUs (Intel Xeon).", "Our DFT code, r²SCAN single point, 68 runs: from 8 s (80 atoms, 4 k-points) to 31 s (100 atoms, 6 k-points) on 16 vCPUs (AMD EPYC), summing to 16 min.", "Our DFT code, r²SCAN single point, 6 runs (60 atoms, 6 k-points): 23 to 25 s each on 4 vCPUs (AMD EPYC), summing to 2.4 min.", "Our DFT code, r²SCAN DFPT permittivity and Born charges with their ground state (20 atoms, 36 k-points, 144-point k-mesh for the field's response in a reduced basis): 2.4 min on 16 vCPUs (Intel Xeon).", "phono3py and FourPhonon, phonon Boltzmann transport with three-phonon scattering and randomly sampled four-phonon processes, after a fit of force constants to given forces (20 atoms, 315 three-phonon q-points): 4.3 min on 16 vCPUs (AMD EPYC).", "Together these used 6.2 vCPU-hours."]}}